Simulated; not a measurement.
{"formula": "TiCoRuZn", "space_group": "P4mm", "property": "magnetic ground state among collinear orders", "method": {"name": "r²SCAN", "program": "dft", "known_error": "On metals of V to Ni other than oxides and halides in our tests, it told rightly whether a magnet has a net moment or is an antiferromagnet in 82 of 96, made strong magnets' net moments 14% too large on average, and gave moments to 13 of 22 that have no magnetic order. Its competing phases and elements may have used any of our builds. Put on one zero, their energies agreed within 0.13 meV per atom in nine of ten, but about one magnetic run in fifty ended in another state."}, "notes": ["The moments are spins alone, and a site's is that within a sphere whose radius is about 0.4 of its atom's shortest bond.", "r²SCAN puts the magnetic metals Cr, Fe and Co too low in energy beside many of their compounds, so one that has been made can seem unstable, most of all where that element is among its competing phases.", "Plain r²SCAN's moments in the antiferromagnetic metals that we tested were about right where the measured ones are large, but 1 to 2 μB too high where those are about 2 μB or less. Plain r²SCAN also gives moments, small or large, to many metals that have no magnetic order."], "caution": "Some of these results are doubtful; see the notes after them.", "structure": {"cell": {"a": 3.037, "c": 5.734}, "sites": [["Ti", "1a", 0, 0, 0], ["Co", "1b", 0.5, 0.5, 0.256], ["Ru", "1b", 0.5, 0.5, 0.7511], ["Zn", "1a", 0, 0, 0.486]], "relaxed_in": "r²SCAN", "starting_structure": "a calculated one from the Alexandria database"}, "values": {"magnetic_order": "antiferromagnetic", "kind_of_order_is_decided_in_this_method": true, "net_moment_μB_per_formula_unit": 0.0, "site_moments_μB": {"Ti": [0.23, -0.23], "Co": [1.23, -1.23], "Ru": [0.1, -0.1], "Zn": [0.03, -0.03]}, "list_of_orders": [{"order": "the ground state's order (spins opposed in none of the Co–Co pairs at 3.03 Å, none at 4.29 Å and all at 5.73 Å)", "energy_meV_per_magnetic_atom": -16.7}, {"order": "spins opposed in none of the Co–Co pairs at 3.03 Å, none at 4.29 Å and half at 5.73 Å", "energy_meV_per_magnetic_atom": -9.4}, {"order": "parallel spins", "energy_meV_per_magnetic_atom": 0}, {"order": "spins opposed in half of the Co–Co pairs at 3.03 Å, half at 4.29 Å and all at 5.73 Å", "energy_meV_per_magnetic_atom": 26}, {"order": "spins opposed in all of the Co–Co pairs at 3.03 Å, none at 4.29 Å and all at 5.73 Å (1.0 μB on Co)", "energy_meV_per_magnetic_atom": 103}]}, "ground_state": {"method": "r²SCAN", "program": "dft", "energy_above_hull_meV_per_atom": 111}, "notes_on_the_results": {"notes": ["By their coarse meshes of k-points, the list's energies can be several meV off.", "Spins are parallel out to 4.29 Å, and opposed in all of the Co–Co pairs at 5.73 Å and in none at 6.07 Å. The spins form alternating (001) layers, 5.7 Å apart.", "This is the lowest state found from nine collinear starts. The list's distances and energies, per Co, are from rougher runs with fewer k-points, on the structure relaxed from parallel spins. With the two compared states relaxed and with the full k-points, this state lies 17.0 meV per Co below parallel spins. The list leaves out further states, from +37 up."]}}